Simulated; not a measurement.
{"formula": "BaCuV2O7", "space_group": "Pnma", "property": "electronic permittivity and Born charges", "method": {"name": "HSE06 perturbation theory, with the ions held, on the structure from r²SCAN, in its magnetic order", "program": "dft", "known_error": "In our tests of HSE06 on 15 magnetic insulators, beside four in which it gave no value or didn't finish, the electronic permittivity was typically 6% from the measured one, and no crystal's mean error was much over 10%, except in two compounds of Eu, whose values were 20 and 51% too high."}, "notes": ["The indices and the reflectance, at normal incidence, hold well below the gap and above the vibrations, and the polarisability is by Clausius and Mossotti's relation. A single permittivity is a mean over directions, and the single index and the reflectance follow from the mean electronic permittivity. The principal indices are listed lowest first, and the birefringence is their spread.", "Tensors have x along a and y in the plane of a and b, and a Born tensor is that of the atom at its site's listed position, with a row for each direction of the field. An element's sites are numbered in the structure's order.", "The structure's stability wasn't tested in HSE06.", "The remaining notes are on the crystal's structure and ground state.", "r²SCAN can choose the wrong magnetic order, or give one to a crystal that really has none."], "caution": "Some of these results are doubtful; see the notes after them.", "structure": {"cell": {"a": 15.068, "b": 5.494, "c": 7.483}, "sites": [["Ba", "4c", 0.2009, 0.25, 0.1171], ["Cu", "4c", 0.1328, 0.25, 0.6143], ["V", "4c", 0.3941, 0.25, 0.8568], ["V", "4c", 0.4097, 0.25, 0.3862], ["O", "4c", 0.0174, 0.25, 0.1396], ["O", "4c", 0.374, 0.25, 0.6185], ["O", "4c", 0.4965, 0.25, 0.9192], ["O", "8d", 0.142, 0.4995, 0.7976], ["O", "8d", 0.1622, 0.4996, 0.4372]], "relaxed_in": "r²SCAN", "starting_structure": "a measured one from the Crystallography Open Database"}, "values": {"electronic_permittivity": 3.76, "refractive_index": 1.94, "principal_refractive_indices": [1.877, 1.951, 1.988], "birefringence": 0.111, "reflectance_below_the_gap": 0.102, "electronic_polarisability_Å3_per_formula_unit": 17.7, "electronic_permittivity_tensor": [[3.52, 0, 0], [0, 3.95, 0], [0, 0, 3.81]], "born_charges_e": [{"site": "Ba", "mean": 2.88, "tensor": [[3.6, 0, -0.22], [0, 2.54, 0], [-0.06, 0, 2.52]]}, {"site": "Cu", "mean": 2.42, "tensor": [[1.46, 0, -0.03], [0, 3.24, 0], [-0.21, 0, 2.56]]}, {"site": "V1", "mean": 3.84, "tensor": [[3.38, 0, -0.02], [0, 3.87, 0], [-0.26, 0, 4.27]]}, {"site": "V2", "mean": 3.88, "tensor": [[3.54, 0, 0.13], [0, 3.94, 0], [0.02, 0, 4.16]]}, {"site": "O1", "mean": -1.46, "tensor": [[-2.96, 0, -0.1], [0, -0.69, 0], [-0.11, 0, -0.72]]}, {"site": "O2", "mean": -2.37, "tensor": [[-0.91, 0, 0.14], [0, -1.07, 0], [0.29, 0, -5.12]]}, {"site": "O3", "mean": -1.26, "tensor": [[-2.44, 0, -0.35], [0, -0.56, 0], [-0.25, 0, -0.77]]}, {"site": "O4", "mean": -1.96, "tensor": [[-1.33, 0.56, 0.21], [1.01, -2.84, -0.84], [0.49, -0.88, -1.71]]}, {"site": "O5", "mean": -2.01, "tensor": [[-1.5, 0.5, -0.24], [0.9, -2.79, 0.66], [-0.5, 0.81, -1.74]]}]}, "ground_state": {"method": "r²SCAN", "program": "dft", "energy_above_hull_meV_per_atom": 0, "magnetic_order": "ferromagnetic", "kind_of_order_is_decided_in_this_method": false}, "notes_on_the_results": {"notes": ["Where the gap without exact exchange is narrow or closed, as it is here, HSE06's electronic permittivity can be far off.", "The remaining notes are on the crystal's structure and ground state.", "The magnetic order is undecided, since the lowest states are too close to rank with confidence.", "Without a U, the gap in r²SCAN of a compound with moments on an open d shell can be several times too narrow."]}, "run_times": {"this_property": ["HSE06 single point (44 atoms, 12 k-points, spin-polarised): 87 s on 16 vCPUs (AMD EPYC).", "HSE06 DFPT permittivity and Born charges with their ground state (44 atoms, 12 k-points, further k-points of its own for the field's response, spin-polarised): 17 min on 32 vCPUs (Intel Xeon).", "Together these used 9.3 vCPU-hours."]}}